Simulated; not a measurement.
{"step": "Al(N(CH3)2)2(Cp)* → Al(N(CH3)2)(Cp)* + N(CH3)2*", "abbreviations": {"Cp": "cyclopentadienyl, C5H5"}, "face": "D0₂₃-ZrAl₃(110)", "about": "Part of a network of reactions for the thermal atomic layer deposition of ZrAl3 on itself. The slab was cut from the crystal at rev-vdW-DF2's lattice (a = 4.007, c = 17.296 Å), and is 8.6 Å thick, with its lowest 57% of atoms held and Al outermost. In rev-vdW-DF2 it had the lowest surface energy of 26 endings of 5 low-index faces that aren't polar, each in its smallest cell, at chemical potentials midway between those of the film's equilibria with its two neighbouring solids. In rev-vdW-DF2's tests of this slab with Cl, CO and an adatom, a finer k-mesh than the energies' moved an energy of adsorption by up to 0.03 eV (1.9%), a wider cell (where the site was the same) by 0.01 eV (0.7%), and more held layers by 0.05 eV (3.6%), where the percentages are of those energies' mean size. The film is taken to be this form of the crystal, though it may grow in another, or be amorphous.", "method": "Plane-wave PAW DFT in our DFT code. rev-vdW-DF2 made the structures and vibrations, from starts that learned potentials proposed, and r²SCAN+rVV10, optB88-vdW and RPBE are single points on those structures. optB88-vdW is close kin to rev-vdW-DF2, so their agreement shows little, and RPBE has no dispersion, so it binds large fragments too weakly. A star marks what is adsorbed. Each fragment is alone in its cell on a clean face, where a film that grows is crowded and rough. Energies are electronic, with no zero-point energy unless they say so. The slab is Al110Zr30, with its lowest 80 atoms held, in a cell of 2.45 nm² by 25 Å, with a dipole correction. Its k-mesh is 2×2 shifted for structures and 2×2 shifted for energies, which are extrapolated from a Gaussian smearing of 0.2 eV. Each energy had a search for lower electronic states. rev-vdW-DF2's also tested for a magnet, and the other methods have spin only where it found one. Wavenumbers are with the slab held still, so by the reduced mass the stretch of a bond to one of its atoms is too low, by up to about half where that atom is much the lighter. Reactants and products are each at their lowest found, and apart, from runs that aren't among those timed here. Free molecules and solids were relaxed in rev-vdW-DF2 too, in cells and meshes of their own, and each method has one cutoff for them and the slab. Atoms count as bonded within 1.22 times the sum of their covalent radii plus 0.1 Å, and hollows of different stacking aren't told apart.", "search": "The learned potential PET-MAD began 18 scans and 40 guesses with the bonds half made, and refined the lowest, which it also tried at 24 other places. Another learned potential climbed from 32 copies of the lowest tops. DFT tried 2 of the lowest paths, and a lower one may exist. Moves between sites and conformers are taken to be faster than the step. One calculator jumped between all these structures, which is the likely cause of any warning on its trajectory's energy.", "known_errors": ["Against 15 barriers of small molecules on Ru, Rh, Ir and NiAl, derived from measurements (three are those of functionals that match molecular beams, one of them RPBE), the mean absolute error was 0.41 eV (46% of the mean size) in rev-vdW-DF2, 0.50 (55%) in r²SCAN+rVV10, 0.35 (39%) in optB88-vdW and 0.16 (18%) in RPBE. On average rev-vdW-DF2 put the 7 from the gas 0.56 eV (77%) too low, the 5 splittings on the surface 0.29 eV (31%) too low and the 3 recombinations 0.28 eV (22%) too high. In rev-vdW-DF2, 29 differences between them of over 0.2 eV (0.87 on average) were 58% off, and 86% had the right sign. So rev-vdW-DF2 missed our pass mark (0.2 eV and 25%, with differences under 50% off and 85% right in sign). RPBE met it. Trends between faces are barely tested. No measured case had a halogen, a precursor or a large ligand, or was on Mo or a silicide.", "In all 26 whole reactions that were checked against tabulated enthalpies (of metal halides, carbonyls and RuO₄), all four methods put the way from the gaseous precursor to the film too far uphill, by a mean 1.6 to 1.9 eV a molecule (47% to 57% of the mean size). Their spread doesn't show this error, and how it's shared among the steps is unknown.", "A random 162 steps were searched again on PET-MAD alone, about three times as hard and from another seed. In rev-vdW-DF2 its top was over 0.1 eV lower (about 14% of a typical barrier) in 24, and that much higher in 11. Only 10 of the lower ones were converged saddles that lead to the products, and those were at most 0.5 eV lower.", "As a test of the program alone, VASP made r²SCAN+rVV10 single points on the same structures for 1099 steps of smaller fragments without spin. Its barriers differed from our DFT code's by a mean 0.004 eV (0.6% of their mean size), and by at most 0.03."], "outcome": "The top is a saddle that was converged on DFT's forces, with a negative curvature along its mode. DFT relaxations from its two sides gave the structures before and after it. Those could stop at 0.05 eV/Å, so either may be a shelf and no true minimum.", "top_above_the_reactants_eV": {"rev-vdW-DF2": 0.47, "r²SCAN+rVV10": 0.51, "optB88-vdW": 0.48, "RPBE": 0.36, "range": "0.15 eV, 33% of their mean size (0.04 eV without RPBE)"}, "top_above_the_free_molecule_eV": {"rev-vdW-DF2": -2.61, "r²SCAN+rVV10": -2.69, "optB88-vdW": -2.59, "RPBE": -0.75, "range": "1.94 eV, 90% of their mean size (0.10 eV without RPBE)", "signs": "agree"}, "reaction_energy_eV": {"rev-vdW-DF2": -0.58, "r²SCAN+rVV10": -0.61, "optB88-vdW": -0.52, "RPBE": -0.87, "range": "0.35 eV, 54% of their mean size (0.09 eV without RPBE)", "signs": "agree"}, "rates": {"about": "By transition-state theory, at kT/h over the highest in free energy of the top and the two sides, with no tunnelling, diffusion or count of equivalent paths. Where two fragments meet, a constant is per site, and is to be multiplied by both coverages. The adsorbate's atoms vibrate harmonically on a rigid slab, with imaginary modes and those under 50 cm⁻¹ raised to that, which understates the entropy of what is loosely bound.", "°C": [200, 300, 400], "forward": {"rev-vdW-DF2_zero_point_change_to_the_top_eV": -0.05, "rev-vdW-DF2_prefactor_over_the_top_at_300_°C_per_s": "1.5e+13", "log10_rate_constant_per_s": {"rev-vdW-DF2": [8.7, 9.5, 10.1], "r²SCAN+rVV10": [8.2, 9.1, 9.7], "optB88-vdW": [8.5, 9.4, 10.0], "RPBE": [9.8, 10.5, 10.9], "range": [1.6, 1.4, 1.2], "range_without_RPBE": [0.5, 0.4, 0.4]}}, "backward": {"rev-vdW-DF2_zero_point_change_to_the_top_eV": 0.0, "rev-vdW-DF2_prefactor_over_the_top_at_300_°C_per_s": "2.4e+12", "log10_rate_constant_per_s": {"rev-vdW-DF2": [1.3, 3.2, 4.6], "r²SCAN+rVV10": [0.5, 2.6, 4.0], "optB88-vdW": [1.7, 3.6, 4.9], "RPBE": [-0.7, 1.6, 3.2], "range": [2.4, 2.0, 1.7], "range_without_RPBE": [1.2, 1.0, 0.9]}}, "from_the_gas": {"about": "Of an ideal gas that is trapped at every collision, and then either leaves or takes this step, on 15 sites a nm².", "collisions_per_site_and_s_at_10_Pa": [6000.0, 5500.0, 5000.0], "log10_chance_per_collision": {"rev-vdW-DF2": [0.0, 0.0, 0.0], "r²SCAN+rVV10": [0.0, 0.0, 0.0], "optB88-vdW": [0.0, 0.0, 0.0], "RPBE": [-0.5, -1.6, -2.4], "range": [0.5, 1.6, 2.4], "range_without_RPBE": [0.0, 0.0, 0.0]}}}, "in_rev-vdW-DF2": {"apart": {"Al(N(CH3)2)2(Cp)*": "Al to 2 Al and 1 Zr; N to 1 Al (×2)", "Al(N(CH3)2)(Cp)*": "Al to 4 Al and 1 Zr; N to 1 Al; C to 1 Al", "N(CH3)2*": "N to 2 Al"}, "along_the_path": {"before": {"eV_against_the_top_on_the_structures_mesh": -0.38, "parting_Al1–N6_Å": 2.02, "bonded": "Al to 2 Al and 1 Zr; N to 1 Al (×2)"}, "top": {"eV_against_the_top_on_the_structures_mesh": 0.0, "parting_Al1–N6_Å": 2.91, "bonded": "Al to 3 Al and 1 Zr; N to 1 Al (×2)"}, "after": {"eV_against_the_top_on_the_structures_mesh": -0.82, "parting_Al1–N6_Å": 3.95, "bonded": "Al to 3 Al and 1 Zr; N to 2 Al; N to 1 Al"}}, "at_the_top": {"bonds_to_the_slab_Å": {"Al1–Al(s)": [2.73, 2.83, 3.14], "Al1–Zr(s)": [2.79], "N6–Al(s)": [1.89], "N15–Al(s)": [2.04]}, "own_bonds_Å": {"C2–N6": 1.46, "N6–C7": 1.46, "Al1–N15": 1.99, "C11–N15": 1.48, "N15–C16": 1.48, "Al1–C22": 2.12, "C20–C22": 1.45, "C22–C24": 1.46, "C24–C26": 1.39, "C20–C28": 1.39, "C26–C28": 1.43}, "bader_charge_e": -1.4, "bader_charges_e": {"Al1": 1.03, "C2": 0.32, "N6": -1.37, "C7": 0.32, "C11": 0.29, "N15": -1.5, "C16": 0.3, "C20": -0.1, "C22": -0.48, "C24": -0.12, "C26": -0.11, "C28": -0.14}, "work_function_eV": {"clean": 4.21, "with_it": 3.74}, "d_band_centre_of_the_bonded_atoms_when_clean_eV": 1.24, "largest_move_of_a_slab_atom_Å": 0.19, "wavenumbers_cm-1": "119i 53 70 78 81 102 121 140 147 161 164 183 189 196 223 227 239 259 276 305 341 348 358 384 431 488 499 578 611 732 740 762 817 820 860 884 894 925 974 983 1021 1037 1045 1064 1071 1071 1096 1104 1113 1127 1131 1204 1217 1233 1305 1376 1382 1386 1398 1407 1410 1415 1417 1428 1438 1440 1444 1454 1460 1461 2807 2852 2864 2866 2895 2897 2922 2941 2981 2984 2992 3036 3087 3106 3119 3147 3152", "structure_Å": "Al1 0.00 0.00 1.36; C2 3.06 -0.82 2.48; H3 4.14 -1.05 2.55; H4 2.66 -0.90 3.52; H5 2.60 -1.60 1.86; N6 2.81 0.50 1.92; C7 3.57 1.50 2.68; H8 4.66 1.25 2.68; H9 3.25 1.54 3.74; H10 3.47 2.50 2.24; C11 -1.83 1.96 2.49; H12 -1.93 1.57 3.52; H13 -2.14 3.02 2.51; H14 -2.53 1.41 1.83; N15 -0.44 1.83 2.02; C16 0.43 2.54 2.98; H17 0.03 3.56 3.16; H18 1.44 2.63 2.59; H19 0.46 2.02 3.96; C20 0.17 -2.56 2.70; H21 1.20 -2.89 2.80; C22 -0.32 -1.24 3.05; H23 0.16 -0.62 3.81; C24 -1.77 -1.31 2.88; H25 -2.48 -0.54 3.15; C26 -2.09 -2.56 2.37; H27 -3.10 -2.92 2.15; C28 -0.89 -3.34 2.26; H29 -0.84 -4.38 1.96; Zr(s) 0.09 -0.20 -1.41; Al(s) -0.09 2.41 0.10; Al(s) 2.39 0.87 0.12; Al(s) -2.32 -1.36 -0.26"}}, "notes": ["Whatever has over nine atoms other than H is in a wider cell than the rest. Each energy is taken against its own cell's clean slab.", "No barrier was sought between the gas and its adsorbed state."], "run_times": ["a search for a fragment's poses with the learned potential PET-MAD (169 atoms): 2,456 s on 16 vCPUs (Intel Xeon).", "a search for a step's saddles with the learned potential PET-MAD (169 atoms): 1,326 s on 16 vCPUs (AMD EPYC).", "rev-vdW-DF2 search for a saddle and its ends in our DFT code, with the learned potential PET-MAD choosing the steps (169 atoms): 1,213 s on 16 vCPUs (AMD EPYC).", "rev-vdW-DF2 relaxation of a slab in our DFT code (140 atoms): 65 s on 16 vCPUs (AMD EPYC).", "rev-vdW-DF2 single point on a slab in our DFT code, with a search for lower electronic states, 3 runs (140 to 169 atoms): 113 to 426 s each on 16 vCPUs (AMD EPYC, Intel Xeon).", "r²SCAN+rVV10 single point on a slab in our DFT code, with a search for lower electronic states, 2 runs (140 to 169 atoms): 155 to 264 s each on 16 vCPUs (AMD EPYC, Intel Xeon).", "optB88-vdW single point on a slab in our DFT code, with a search for lower electronic states, 2 runs (140 to 169 atoms): 55 to 102 s each on 16 vCPUs (AMD EPYC, Intel Xeon).", "RPBE single point on a slab in our DFT code, with a search for lower electronic states, 2 runs (140 to 169 atoms): 46 to 56 s each on 16 vCPUs (AMD EPYC).", "searches for saddles and their ends with a learned potential, and not DFT (169 atoms): 42 s on one shared H100.", "rev-vdW-DF2 force constants of an adsorbate by finite differences in our DFT code, 5 runs (169 atoms): 905 to 1,832 s each on 16 vCPUs (AMD EPYC, Intel Xeon)."]}